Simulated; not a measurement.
{"formula": "NdPdScTe3", "space_group": "P2_1/m", "property": "plasma frequency and Fermi velocity", "method": {"name": "r²SCAN+rVV10", "program": "Our DFT code and BoltzTraP2 26.3.1", "known_error": "In our tests on 28 metals, its plasma frequencies missed the measured ones by 13% in the median and were mostly too high, most of all in the magnets Fe and FeSn, at 1.7 and 2.6 times the measured."}, "notes": ["BoltzTraP2 interpolated the bands from 3663 irreducible k-points. The sums over the Fermi surface are at 300 K, without spin–orbit coupling. The plasma frequency is Drude's, unscreened. All electrons are taken to have one mean free path λ, which isn't calculated. Correlations that make electrons heavier are left out.", "The remaining notes are on the crystal's structure and ground state.", "Nd is calculated as trivalent, with its 4f electrons held in the core, so their moment and levels are left out. Its PAW file is pslibrary's, regenerated with an added f projector that was set by agreement with VASP.", "The ground state's values with spin–orbit coupling are our DFT code's without it, plus the changes that VASP finds in r²SCAN, since our DFT code can't add it with our PAW files that hold 4f electrons in the core."], "caution": "Some of these results are doubtful; see the notes after them.", "values": {"plasma_frequency_eV": 0.71, "rms_fermi_velocity_1e5_m_per_s": 2.84, "resistivity_times_mean_free_path_1e-16_ohm_m2": 296, "lowest_plasma_frequency_eV": 0.39, "highest_plasma_frequency_eV": 0.83, "resistivity_times_mean_free_path_along_best_axis_1e-16_ohm_m2": 229, "resistivity_times_mean_free_path_along_worst_axis_1e-16_ohm_m2": 690}, "structure": {"cell": {"a": 7.861, "b": 4.15, "c": 10.002, "beta": 102.96}, "sites": [["Nd", "2e", 0.2108, 0.25, 0.2955], ["Pd", "2e", 0.0854, 0.25, 0.5925], ["Sc", "2e", 0.6855, 0.25, 0.179], ["Te", "2e", 0.0742, 0.25, 0.8587], ["Te", "2e", 0.5857, 0.25, 0.8642], ["Te", "2e", 0.7094, 0.25, 0.464]], "relaxed_in": "r²SCAN+rVV10", "starting_structure": "a calculated one from the Alexandria database"}, "ground_state": {"method": "r²SCAN+rVV10", "program": "our DFT code", "energy_above_hull_meV_per_atom": 0, "magnetic_order_without_4f_moments": "none"}, "notes_on_the_results": {"notes": ["The plasma frequency is 0.83 eV at 2° from the normal to the bc plane, 0.82 along b and 0.39 at 2° from c, with a root mean square of 0.71. On their own k-mesh, these sums have 0.064 states per eV and atom at the Fermi level.", "The resistivity times λ is 229 × 10⁻¹⁶ Ω m² along b, 232 normal to the bc plane and 690 along c, with a harmonic mean of 296.", "In this method it has few carriers, whose number rests on a slight overlap of the bands, so these figures are only rough.", "The remaining notes are on the crystal's structure and ground state.", "The ground state's bands, in r²SCAN+rVV10, touch or overlap only slightly, and that functional can close a real gap."]}, "run_times": {"this_property": ["Our DFT code, r²SCAN+rVV10 single point with band energies, 11 runs (12 atoms, 140 k-points): from 33 s (bands at 320 k-points) to 87 s (bands at 1,221 k-points) on 16 vCPUs (Intel Xeon), summing to 9.3 min.", "BoltzTraP2, band interpolation and Boltzmann transport, 4 runs (12 atoms, 4 bands): from 2 s (72 irreducible k-points) to 7 s (1,318 irreducible k-points) on 4 vCPUs (Intel Xeon), summing to 13 s.", "BoltzTraP2, band interpolation and Boltzmann transport (12 atoms, 4 bands, 3,663 irreducible k-points): 36 s on 32 vCPUs (AMD EPYC).", "Together these used 2.8 vCPU-hours."]}}